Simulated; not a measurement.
{"formula": "Ta2N", "space_group": "P-31m", "property": "vacancy", "of": {"defect": "Ta vacancy", "charge": 0}, "method": {"name": "r²SCAN supercell, relaxed in a fixed cell", "program": "dft", "known_error": "In 25 pure metals the vacancy's energy was 0.3 eV from the measured one on average and up to 1.1 eV off; no alloy or metallic compound was checked, and of magnetic compounds only two oxides, whose O vacancies were 0.3 and 0.9 eV too high."}, "notes": ["It is in a supercell of 72 atoms that repeats every 9.9 Å.", "In the compound the chemical potential of Ta is at most its element's, and wherever it is lower, the vacancy costs less by as much.", "The values leave out spin–orbit coupling."], "structure": {"cell": {"a": 5.292, "c": 4.928}, "sites": [["Ta", "6k", 0.3333, 0, 0.2466], ["N", "1a", 0, 0, 0], ["N", "2d", "1/3", "2/3", 0.5]], "relaxed_in": "r²SCAN", "starting_structure": "a calculated one from the Materials Project"}, "values": {"formation_energy_with_its_atom_put_in_its_element_eV": 2.59, "the_same_with_no_atom_moved_eV": 3.11, "element_as": "bcc Ta (space group Im-3m)", "change_of_net_moment_muB": 0.0}, "ground_state": {"method": "r²SCAN", "program": "dft", "energy_above_hull_meV_per_atom": 0, "magnetic_order": "none"}, "notes_on_the_results": {"notes": ["Relaxing moves the nearest atoms: 3 N by 0.03 Å outwards on average.", "A learned potential (PET-OMat) gave DFT its first guess, and found no other low minimum by pushing the atoms around this vacancy."]}, "run_times": {"this_property": ["The learned potential PET-OMat, relaxations of a supercell with a vacancy (71 atoms, 1 defect position): 24 s on 16 vCPUs (AMD EPYC).", "r²SCAN relaxation in a fixed cell, 2 runs (3×3×3 k-mesh): 4.6 min (72 atoms, 4 steps) and 8.2 min (71 atoms, 5 steps) on 16 vCPUs.", "r²SCAN single point, 4 runs (71 atoms): from 2.0 min (3×3×3 k-mesh) to 7.9 min (150 k-points) on 16 vCPUs, summing to 18 min.", "r²SCAN single point, 2 runs (9 atoms): 5 s (6×6×6 k-mesh) and 18 s (1,200 k-points) on 4 vCPUs (Intel Xeon).", "Together these used 8.3 vCPU-hours.", "Its runs, timed or not, include those on the perfect crystal, but not any shared ones behind its element's energy."]}}